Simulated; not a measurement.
{"formula": "Rh8AuB5", "space_group": "C2/m", "property": "plasma frequency and Fermi velocity", "method": {"name": "r²SCAN", "program": "The DFT code and BoltzTraP2 26.3.1", "known_error": "In our tests on 28 metals, its plasma frequencies missed the measured ones by 13% in the median and were mostly too high, most of all in the magnets Fe and FeSn, at 1.7 and 2.6 times the measured."}, "notes": ["BoltzTraP2 interpolated the bands from 2770 irreducible k-points. The sums over the Fermi surface are at 300 K, without spin–orbit coupling. The plasma frequency is Drude's, unscreened. All electrons are taken to have one mean free path λ, which isn't calculated. Correlations that make electrons heavier are left out."], "values": {"plasma_frequency_eV": 4.56, "rms_fermi_velocity_1e5_m_per_s": 4.7, "resistivity_times_mean_free_path_1e-16_ohm_m2": 11.9, "lowest_plasma_frequency_eV": 3.87, "highest_plasma_frequency_eV": 5.26, "resistivity_times_mean_free_path_along_best_axis_1e-16_ohm_m2": 9.51, "resistivity_times_mean_free_path_along_worst_axis_1e-16_ohm_m2": 16.0}, "structure": {"cell": {"a": 14.345, "b": 3.142, "c": 7.521, "beta": 101.93}, "sites": [["Rh", "4i", 0.0624, 0, 0.6693], ["Rh", "4i", 0.2685, 0, 0.3393], ["Rh", "4i", 0.3339, 0, 0.0052], ["Rh", "4i", 0.4015, 0, 0.6846], ["Au", "2a", 0, 0, 0], ["B", "2d", 0, 0.5, 0.5], ["B", "4i", 0.154, 0, 0.4767], ["B", "4i", 0.1999, 0, 0.8364]], "relaxed_in": "r²SCAN", "starting_structure": "a calculated one from the Alexandria database"}, "ground_state": {"method": "r²SCAN", "program": "dft", "energy_above_hull_meV_per_atom": 62, "magnetic_order": "none"}, "notes_on_the_results": {"notes": ["The plasma frequency is 5.26 eV at 6° from a, 4.45 along b and 3.87 at 6° from the normal to the ab plane, with a root mean square of 4.56. On their own k-mesh, these sums have 0.43 states per eV and atom at the Fermi level.", "The resistivity times λ is 9.51 × 10⁻¹⁶ Ω m² at 6° from a, 11.8 along b and 16.0 at 6° from the normal to the ab plane, with a harmonic mean of 11.9."]}, "run_times": {"this_property": ["r²SCAN single point with band energies, 10 runs (14 atoms, 360 k-points): from 16 s (bands at 503 k-points) to 44 s (bands at 320 k-points) on 16 vCPUs, summing to 4.2 min.", "BoltzTraP2, band interpolation and Boltzmann transport, 4 runs (14 atoms, 10 bands): from 6 s (138 irreducible k-points) to 33 s (2,770 irreducible k-points) on 4 vCPUs (Intel Xeon), summing to 56 s.", "Together these used 71 vCPU-minutes."]}}